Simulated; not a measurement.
{"series": "Zn on Nb's site in different crystals", "what_changes": "the host, in order of its band gap", "about": "These values are gathered from the members' own records, and the series may have further members that aren't given here. A pair of members is compared in the methods that have both. The methods disagree on it if two put it in opposite orders, each by more than any stated margin, and it's otherwise too close to tell if one is within that margin. Signs are counted likewise. A percentage is null where the mean size is within the margin. Agreement between methods doesn't show that they're right.", "quantities": [{"quantity": "the donor level, at which it stops being positive, in eV below the conduction-band bottom", "methods_and_checks": ["Each member is one guest atom in a supercell at one k-point, corrected for the cell's size, and usually by a larger cell in r²SCAN, which in narrow gaps has four. With VASP its structures were searched for in PBEsol and relaxed in r²SCAN, with rVV10 where that is named. The hybrids HSE06 and DD-RSH-CAM, in our DFT code, start mainly from those and from each other's, and r²SCAN's levels are set against HSE06's band edges, so the three aren't independent. Spin–orbit coupling is left out. Where an element has several sites, members may be on different ones. A value that isn't settled is left out, and the members' own records have further doubts. On 104 measured levels r²SCAN was 14% of the gap off on average, which passed our mark. It missed on 3d metals on a site and in Ge. On 105 measured levels HSE06 was 13% of the gap off on average, which passed our mark. It missed on 3d metals on a site, on interstitials and in Ge. On 98 measured levels DD-RSH-CAM was 16% of the gap off on average, which passed our mark. It missed on 3d metals on a site, on interstitials, in Ge, on single acceptors, on interstitial hydrogen and on 3d metals. The tests of the method as it's run here weren't blind: the calculation, and our rules for which values count, were refined after results on those cases had been seen, though nothing was fitted to them. In earlier blind tests against measurement, all three passed our mark on hydrogen and missed it on single donors, and r²SCAN passed it on 3d metals and missed it on single acceptors. A level in the gap is never negative, so the tally of signs says nothing here."], "members": [{"member": "Nb2O5 (C2/c)", "note": "It is (+1/−3) in r²SCAN.", "r²SCAN": 2.52, "HSE06": 2.65, "DD-RSH-CAM": 3.01}, {"member": "LiNbO3 (R3c)", "note": "It is (+1/−3) in r²SCAN and HSE06.", "r²SCAN": 3.31, "HSE06": 3.25, "DD-RSH-CAM": 3.56}], "agreement": {"margin": 0.05, "all methods": {"on_each_member's_sign": {"agree": 2, "disagree": 0}, "on_each_pair's_order": {"agree": 1, "disagree": 0}}, "HSE06 against r²SCAN": {"on_each_member's_sign": {"agree": 2, "disagree": 0}, "on_each_pair's_order": {"agree": 1, "disagree": 0}, "mean_difference": 0.035, "mean_absolute_difference_as_percent_of_the_mean_size": 3.3, "mean_absolute_difference_in_changes_between_members_as_percent_of_their_mean_size": 24.1}, "DD-RSH-CAM against r²SCAN": {"on_each_member's_sign": {"agree": 2, "disagree": 0}, "on_each_pair's_order": {"agree": 1, "disagree": 0}, "mean_difference": 0.37, "mean_absolute_difference_as_percent_of_the_mean_size": 12.7, "mean_absolute_difference_in_changes_between_members_as_percent_of_their_mean_size": 30.4}}}, {"quantity": "the acceptor level, at which it turns negative, in eV above the valence-band top", "methods_and_checks": ["Each member is one guest atom in a supercell at one k-point, corrected for the cell's size, and usually by a larger cell in r²SCAN, which in narrow gaps has four. With VASP its structures were searched for in PBEsol and relaxed in r²SCAN, with rVV10 where that is named. The hybrids HSE06 and DD-RSH-CAM, in our DFT code, start mainly from those and from each other's, and r²SCAN's levels are set against HSE06's band edges, so the three aren't independent. Spin–orbit coupling is left out. Where an element has several sites, members may be on different ones. A value that isn't settled is left out, and the members' own records have further doubts. On 104 measured levels r²SCAN was 14% of the gap off on average, which passed our mark. It missed on 3d metals on a site and in Ge. On 105 measured levels HSE06 was 13% of the gap off on average, which passed our mark. It missed on 3d metals on a site, on interstitials and in Ge. On 98 measured levels DD-RSH-CAM was 16% of the gap off on average, which passed our mark. It missed on 3d metals on a site, on interstitials, in Ge, on single acceptors, on interstitial hydrogen and on 3d metals. The tests of the method as it's run here weren't blind: the calculation, and our rules for which values count, were refined after results on those cases had been seen, though nothing was fitted to them. In earlier blind tests against measurement, all three passed our mark on hydrogen and missed it on single donors, and r²SCAN passed it on 3d metals and missed it on single acceptors. A level in the gap is never negative, so the tally of signs says nothing here."], "members": [{"member": "Nb2O5 (C2/c)", "note": "It is (+1/−3) in r²SCAN. It is (0/−3) in HSE06 and DD-RSH-CAM.", "r²SCAN": 1.54, "HSE06": 1.64, "DD-RSH-CAM": 2.28}, {"member": "LiNbO3 (R3c)", "note": "It is (+1/−3) in r²SCAN and HSE06. It is (0/−3) in DD-RSH-CAM.", "r²SCAN": 1.72, "HSE06": 1.88, "DD-RSH-CAM": 2.63}], "agreement": {"margin": 0.05, "all methods": {"on_each_member's_sign": {"agree": 2, "disagree": 0}, "on_each_pair's_order": {"agree": 1, "disagree": 0}}, "HSE06 against r²SCAN": {"on_each_member's_sign": {"agree": 2, "disagree": 0}, "on_each_pair's_order": {"agree": 1, "disagree": 0}, "mean_difference": 0.13, "mean_absolute_difference_as_percent_of_the_mean_size": 8.0, "mean_absolute_difference_in_changes_between_members_as_percent_of_their_mean_size": 33.3}, "DD-RSH-CAM against r²SCAN": {"on_each_member's_sign": {"agree": 2, "disagree": 0}, "on_each_pair's_order": {"agree": 1, "disagree": 0}, "mean_difference": 0.825, "mean_absolute_difference_as_percent_of_the_mean_size": 50.6, "mean_absolute_difference_in_changes_between_members_as_percent_of_their_mean_size": 94.4}}}, {"quantity": "formation energy from the elements at 0 K, with the Fermi level in mid-gap, in eV", "methods_and_checks": ["The guest comes from its element at 0 K, and any atom that it replaces returns to its own, so no compound limits their chemical potentials. The Fermi level is in the middle of HSE06's gap, and each method has its own lowest charge there. The elements have r²SCAN's structures and magnetic orders in each method, but for weak moments and moves worth under 0.05 eV, and any change that r²SCAN found in a larger supercell is added in each. Unless it's noted otherwise, the r²SCAN and rev-vdW-DF2 values are VASP's, shifted by our DFT code's difference from it on single points in r²SCAN. The HSE06 value comes from the same code and supercells as its levels, with no dispersion forces. The rev-vdW-DF2 value comes from single points in VASP on r²SCAN's structures and spins, at each charge within 0.5 eV of the lowest in r²SCAN. HSE06's and rev-vdW-DF2's formation energies haven't been checked against measurements."], "members": [{"member": "Nb2O5 (C2/c)", "note": "HSE06's value rests on elemental Nb, and a hybrid is poorly suited to a metal with partly filled d bands. The shift of VASP's values is 0.37 eV upwards.", "r²SCAN": 8.01, "HSE06": 8.0, "rev-vdW-DF2": 7.65}, {"member": "LiNbO3 (R3c)", "note": "HSE06's value rests on elemental Nb, and a hybrid is poorly suited to a metal with partly filled d bands. The shift of VASP's values is 0.54 eV upwards.", "r²SCAN": 7.78, "HSE06": 7.76, "rev-vdW-DF2": 7.45}], "agreement": {"margin": 0.1, "all methods": {"on_each_member's_sign": {"agree": 2, "disagree": 0}, "on_each_pair's_order": {"agree": 1, "disagree": 0}}, "HSE06 against r²SCAN": {"on_each_member's_sign": {"agree": 2, "disagree": 0}, "on_each_pair's_order": {"agree": 1, "disagree": 0}, "mean_difference": -0.015, "mean_absolute_difference_as_percent_of_the_mean_size": 0.2, "mean_absolute_difference_in_changes_between_members_as_percent_of_their_mean_size": 4.3}, "rev-vdW-DF2 against r²SCAN": {"on_each_member's_sign": {"agree": 2, "disagree": 0}, "on_each_pair's_order": {"agree": 1, "disagree": 0}, "mean_difference": -0.345, "mean_absolute_difference_as_percent_of_the_mean_size": 4.4, "mean_absolute_difference_in_changes_between_members_as_percent_of_their_mean_size": 13.0}}}]}